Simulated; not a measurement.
{"formula": "LiSrAs", "space_group": "Pnma", "property": "band gap under pressure", "method": {"name": "r²SCAN, from cells of slightly less and more volume with the shape and atoms relaxed, at 0 K", "program": "dft", "known_error": "In our tests of r²SCAN on nine mostly stiff crystals without moments, the gap's dE/d ln V was on average 1.0 eV from the measured one and its dE/dP 7 meV per GPa, though a soft crystal's error per GPa can be many times that."}, "notes": ["The remaining notes are on the crystal's structure and ground state.", "The gap in r²SCAN is typically 20 to 30% too narrow, by our tests."], "values": {"gap_slope_with_pressure_meV_per_GPa": -55.5, "gap_slope_with_log_volume_eV": 2.24, "least_direct_gap_slope_with_log_volume_eV": 2.24, "hydrostatic_bulk_modulus_GPa": 40.3}, "structure": {"cell": {"a": 7.632, "b": 4.512, "c": 8.086}, "sites": [["Li", "4c", 0.1533, 0.25, 0.0702], ["Sr", "4c", 0.0078, 0.25, 0.7036], ["As", "4c", 0.2764, 0.25, 0.4048]], "relaxed_in": "r²SCAN", "starting_structure": "a measured one from the Crystallography Open Database"}, "ground_state": {"method": "r²SCAN", "program": "dft", "energy_above_hull_meV_per_atom": 0, "band_gap_eV": 1.5, "magnetic_order": "none"}, "notes_on_the_results": {"notes": ["With 2% less and more volume (steps of 0.02 in ln V), and the shape and atoms relaxed, the pressure changes by +0.85 and −0.76 GPa, which is a bulk modulus of 40.3 GPa. Each 1% of volume changes a by 0.25%, b by 0.16% and c by 0.59%.", "The r²SCAN gap changes by −44 meV when squeezed and by +46 meV when stretched, so dE/d ln V is 2.24 eV and dE/dP is −55.5 meV per GPa.", "The gap stays direct, so the least direct gap has nearly the same slope."]}, "run_times": {"this_property": ["r²SCAN relaxation in a fixed cell, 8 runs (12 atoms, 144 k-points): from 11 s (2 steps) to 18 s (4 steps) on 16 vCPUs (AMD EPYC), summing to 1.8 min.", "r²SCAN single point with band energies, 3 runs (12 atoms, 45 k-points, bands at 47 k-points): 17 to 18 s each on 4 vCPUs (AMD EPYC), summing to 52 s.", "Together these used 33 vCPU-minutes."]}}